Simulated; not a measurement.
{"formula": "SrMg2IrGa", "space_group": "P4/mmm", "property": "Mössbauer parameters", "of": {"nucleus": "193Ir"}, "method": {"name": "r²SCAN", "program": "dft", "known_error": "These runs use the DFT code's usual PAW data, as the ground state did."}, "notes": ["The hyperfine field rests on the calculated magnetic order, leaves out its orbital and dipolar parts, which can be as large, and isn't given as a value. It has hardly been tested at this nucleus, and may be several times off.", "Spin–orbit coupling is left out, which can move the gradients at and beside Ir. In our tests it moved some heavy elements' by next to nothing, and Bi's in Bi₂Se₃ by over half.", "The gradients are those of the magnetic state, whose order, uneven filling of the orbitals or slight distortion can give a site a gradient or an asymmetry that the structure's symmetry forbids."], "caution": "The crystal's structure or ground state is in some doubt; see the notes after the results.", "structure": {"cell": {"a": 5.018, "c": 4.819}, "sites": [["Sr", "1a", 0, 0, 0], ["Mg", "2e", 0, 0.5, 0.5], ["Ir", "1d", 0.5, 0.5, 0.5], ["Ga", "1c", 0.5, 0.5, 0]], "relaxed_in": "r²SCAN", "starting_structure": "a calculated one from the Alexandria database"}, "values": {"sites": {"Ir": {"isomer_shift_mm_per_s": 0.79, "quadrupole_splitting_mm_per_s": -2.42, "Vzz_1e21_V_per_m2": -15.7, "asymmetry": 0, "Vzz_axis": "along c (towards a neighbouring Ga)", "contact_hyperfine_field_T": null}}}, "ground_state": {"method": "r²SCAN", "program": "dft", "energy_above_hull_meV_per_atom": 35, "magnetic_order": "ferromagnetic", "kind_of_order_is_decided_in_this_method": false}, "notes_on_the_results": {"notes": ["The parameters are for atoms at rest. Velocities are for the γ ray of 73 keV. The splitting has the sign of eQVzz, for the ground level's tabulated quadrupole moment Q of +751 mb (Stone, IAEA, INDC(NDS)-0833, 2021).", "At Ir the calculation gives a contact hyperfine field of +5.3 T, counted as positive along the crystal's net spin moment.", "By Löwdin's projections in the DFT code, Ir's d orbitals hold 8.49 electrons, and dxy + dx²−y² − (dxz + dyz)/2 − dz² is +0.35, with z along the axis of Vzz. These counts move charge from anions to cations, so they compare only between sites with like neighbours, and to about 0.03 electron. A positive imbalance makes Vzz more positive, but uneven p orbitals, which aren't counted, often outweigh it.", "The isomer shift is against Ir metal, from the density at the nucleus by a straight line that is fitted to the measured shifts of 7 sites. So few sites make the known error itself unsure, and five of them are complex ions, which we calculated in salts of our own choice.", "The remaining notes are on the crystal's structure and ground state.", "The magnetic order is undecided, since no order with opposed spins was tried. DFT often gives a metal weak moments that the real one lacks, so this one's may not be real."]}, "run_times": {"this_property": ["r²SCAN single point with electric field gradients (5 atoms, 3,168 k-points, spin-polarised): 7.5 min on 4 vCPUs (Intel Xeon).", "r²SCAN single point with electric field gradients on a coarser k-mesh as a check (5 atoms, 1,458 k-points, spin-polarised): 1.8 min on 4 vCPUs (Intel Xeon).", "r²SCAN single point (5 atoms, 686 k-points, spin-polarised): 41 s on 4 vCPUs (AMD EPYC).", "Together these used 40 vCPU-minutes."]}}